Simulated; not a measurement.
{"formula": "Sr4Hf3O10", "space_group": "Cmce", "property": "Bader charges", "method": {"name": "r²SCAN, with Bader's analysis of the density", "program": "our DFT code", "known_error": "In our tests on over 100 crystals, our DFT code's and VASP's mean charges of an element differed by 0.01 e in the median, and by about 0.3 e at most, in perchlorates, where our DFT code's match a calculation with all the electrons."}, "notes": ["Sites are numbered by element in the order of the structure's list, and are given only where an element's atoms differ by 0.05 e or more.", "A Bader charge is not an oxidation state: in a salt it's usually smaller, and in an alloy it also counts how the atoms share the space.", "Our own script averages the atoms' charges, and gives any maximum of the density on a bond between two like atoms of a non-metal or metalloid to those atoms.", "The values leave out spin–orbit coupling.", "The remaining notes are on the crystal's structure and ground state.", "The gap in r²SCAN is typically 20 to 30% too narrow, by our tests."], "caution": "The crystal's structure or ground state is in some doubt; see the notes after the results.", "values": {"mean_charges_e": {"Sr": 1.61, "Hf": 2.67, "O": -1.45}, "charges_of_unlike_sites_e": {"O1": -1.44, "O2": -1.48, "O3": -1.43, "O4": -1.43}, "mean_basin_volumes_Å3": {"Sr": 17.0, "Hf": 9.7, "O": 14.6}}, "structure": {"cell": {"a": 29.566, "b": 5.734, "c": 5.734}, "sites": [["Sr", "8d", 0.2943, 0, 0], ["Sr", "8d", 0.4303, 0, 0], ["Hf", "4a", 0, 0, 0], ["Hf", "8d", 0.141, 0, 0], ["O", "8d", 0.0702, 0, 0], ["O", "8d", 0.2114, 0, 0], ["O", "8f", 0, 0.195, 0.305], ["O", "16g", 0.1399, 0.2, 0.7]], "relaxed_in": "r²SCAN", "starting_structure": "a calculated one from the Alexandria database"}, "ground_state": {"method": "r²SCAN", "program": "our DFT code", "energy_above_hull_meV_per_atom": 10, "magnetic_order": "none"}, "notes_on_the_results": {"notes": ["The remaining notes are on the crystal's structure and ground state.", "Learned potentials relaxed some other structures of this formula and put them higher, and DFT didn't calculate them, so one may still be lower."]}, "run_times": {"this_property": ["Our DFT code, r²SCAN single point with Bader charges (34 atoms, 80 k-points): 46 s on 16 vCPUs (Intel Xeon)."]}}